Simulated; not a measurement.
{"pair": "Cl–Zn", "atomic_numbers": [17, 30], "series": ["Short-range repulsion between Cl and another atom", "Short-range repulsion between Zn and another atom"], "about": "The energy of two neutral atoms as they're pushed together, over that of the separate atoms in the same method. It sets how an ion scatters and slows in plasma etching, sputtering and implantation. Each value is that of the lowest electronic state found with the nuclei at rest. A real collision can be too fast to stay in that state, and can eject electrons, and in a solid the neighbours change the last few eV.", "method": "All-electron calculations in PySCF, spin-unrestricted, with scalar relativity (spin-free X2C), Gaussian nuclei, density fitting and no spin–orbit coupling. The basis is Dyall's uncontracted all-electron triple-zeta one, to which we added even-tempered diffuse functions, and d and f functions in its gaps. It has no counterpoise correction. Of the functionals, r²SCAN is the main one, and only ωB97M-V has a term for dispersion.", "search": "At each distance r²SCAN searched the spins and the numbers of filled σ, π, δ and φ orbitals, in the like double-zeta basis, with real orbitals and the symmetry C2v. It moved one electron at a time, tried the neighbouring distances' configurations and orbitals, and tried opposite spins on the two atoms. The other methods ranked up to twelve of its configurations within 2 eV of its lowest, in that basis. Its own lowest few and each of theirs were then run in the triple-zeta basis, where each method gives its lowest. They all start from r²SCAN's orbitals, so they can miss a state that it puts higher or lacks, as where Hartree–Fock would part the two spins further, or slide into another of the same symmetry. No solution's stability was tested, so one may be a saddle point, and too high. For each free atom, up to eight within 2 eV were run in every method. A d-block atom was also run from every high-spin filling of its s and d orbitals, and of their hybrids. Under about 100 eV, Hartree–Fock then made a like search of its own for the pair, and gives the lower of its two results. MP2 and CCSD(T) weren't run on that search's states.", "correlated_methods": "CCSD(T) is unrestricted MP2 in the triple-zeta basis, plus the difference between CCSD(T) and MP2 in the double-zeta one, without its highest empty orbitals. For the pair it's the lowest over the configurations that are lowest in r²SCAN, ωB97M-V or MP2. A run with an amplitude over 0.6 has broken down, and isn't counted, for the pair or for an atom. CCSD(T) also needs the same Hartree–Fock determinant in both bases. So under 100 eV it isn't given where a jump in the difference between their MP2 correlation energies suggests otherwise, as at about 0.2% of points. MP2 and CCSD(T) correlate the outer 35 of the 47 electrons, and are given only at distances where a gap still lies between those and the rest. In MP2 tests of four heavy pairs that freeze shallow shells, that raised the repulsion by up to 4% at 20 to 110 eV, and by up to 16% at a few eV.", "formulas": "ZBL, Kr–C and Molière aren't calculations of this pair. They're the general screened Coulomb formulas that simulators of sputtering and implantation use, with the last two on Firsov's screening length, as in SDTrimSP's manual (Mutzke et al., report IPP 2019-02).", "numerical_checks": "A sample of 89 pairs was searched again, about twice as widely. Atoms with open d shells are the hardest to search, and there is one such atom in 39 of those pairs, and two in 14. Of the sample's 1845 distances, the second search was over 0.05 eV lower at 5 (at worst by 0.08 eV, for Mg–La at 2.2 Å, or 4% of its energy of 2.11 eV), and the first at 4 (at worst by 0.12 eV, for Br–Zr at 2 Å, or 7.1% of its energy of -1.67 eV). At 24 test geometries of 12 pairs, a much finer grid, exact integrals on the same density, and dropping fewer nearly dependent functions each moved r²SCAN's repulsion by at most 0.004 eV, and at most 0.7%.", "lab_check": "This sort of pair hasn't been checked against measurements, which we have only for pairs of noble gases. Pairs of noble gases missed our check against 26 curves of 14 pairs, which were fitted to the scattering of fast beams between 1954 and 1974, and mostly come from one review (Leonas, Sov. Phys. Usp. 15, 266 (1973)). At the middles of those curves, from 0.4 to 78 eV, r²SCAN's closest approach is off by a mean 5.4% (the mark was 5%, the signed mean is +3.7% and the worst 13%), CCSD(T)'s by 5.4% and the ZBL formula's by 9.7%. In its changes between pairs, of a mean 0.61 Å, r²SCAN is off by 21% (the mark was a third), with the right sign in 219 of the 222 over 0.1 Å.", "free_atoms_in_r²SCAN": {"Cl": {"spin": 1, "highest_filled_level_eV": -8.44}, "Zn": {"spin": 0, "highest_filled_level_eV": -6.22}}, "energies_eV": [{"distance_Å": 0.2, "r²SCAN": 9613.5, "LDA": 9595.7, "PBE0": 9609.7, "ωB97M-V": 9614.5, "Hartree–Fock": 9618.6, "MP2": 9616.9, "CCSD(T)": 9616.1, "ZBL": 9420.5, "Kr–C": 9502.9, "Molière": 9203.2}, {"distance_Å": 0.25, "r²SCAN": 5979.2, "LDA": 5964.7, "PBE0": 5976.6, "ωB97M-V": 5980.7, "Hartree–Fock": 5984.3, "MP2": 5982.5, "CCSD(T)": 5981.7, "ZBL": 5843.4, "Kr–C": 5966.0, "Molière": 5884.6}, {"distance_Å": 0.3, "r²SCAN": 3855.8, "LDA": 3843.8, "PBE0": 3854.0, "ωB97M-V": 3857.3, "Hartree–Fock": 3861.0, "MP2": 3858.5, "CCSD(T)": 3858.1, "ZBL": 3834.0, "Kr–C": 3962.3, "Molière": 4016.2}, {"distance_Å": 0.35, "r²SCAN": 2591.3, "LDA": 2581.6, "PBE0": 2589.8, "ωB97M-V": 2592.8, "Hartree–Fock": 2593.8, "MP2": 2593.3, "CCSD(T)": 2592.6, "ZBL": 2622.4, "Kr–C": 2738.3, "Molière": 2869.6}, {"distance_Å": 0.4, "r²SCAN": 1817.8, "LDA": 1809.9, "PBE0": 1816.6, "ωB97M-V": 1819.3, "Hartree–Fock": 1819.5, "MP2": 1819.6, "CCSD(T)": 1819.0, "ZBL": 1852.9, "Kr–C": 1950.0, "Molière": 2119.2}, {"distance_Å": 0.45, "r²SCAN": 1325.4, "LDA": 1318.8, "PBE0": 1324.6, "ωB97M-V": 1326.9, "Hartree–Fock": 1327.1, "MP2": 1327.2, "CCSD(T)": 1326.7, "ZBL": 1344.0, "Kr–C": 1422.2, "Molière": 1603.4}, {"distance_Å": 0.5, "r²SCAN": 989.2, "LDA": 983.1, "PBE0": 988.7, "ωB97M-V": 990.4, "Hartree–Fock": 992.2, "MP2": 991.0, "CCSD(T)": 990.6, "ZBL": 996.2, "Kr–C": 1057.8, "Molière": 1235.2}, {"distance_Å": 0.6, "r²SCAN": 542.0, "LDA": 537.8, "PBE0": 542.0, "ωB97M-V": 543.2, "Hartree–Fock": 544.5, "MP2": 542.7, "CCSD(T)": 542.9, "ZBL": 575.9, "Kr–C": 613.8, "Molière": 761.8}, {"distance_Å": 0.7, "r²SCAN": 300.7, "LDA": 297.8, "PBE0": 301.0, "ωB97M-V": 301.8, "Hartree–Fock": 302.4, "MP2": 301.0, "CCSD(T)": 301.2, "ZBL": 350.7, "Kr–C": 374.5, "Molière": 486.6}, {"distance_Å": 0.8, "r²SCAN": 176.4, "LDA": 174.1, "PBE0": 176.8, "ωB97M-V": 177.4, "Hartree–Fock": 178.2, "MP2": 176.6, "CCSD(T)": 176.9, "ZBL": 221.9, "Kr–C": 237.4, "Molière": 318.1}, {"distance_Å": 0.9, "r²SCAN": 109.1, "LDA": 107.3, "PBE0": 109.6, "ωB97M-V": 110.1, "Hartree–Fock": 111.2, "MP2": 109.3, "CCSD(T)": 109.7, "ZBL": 144.7, "Kr–C": 155.0, "Molière": 211.6}, {"distance_Å": 1.0, "r²SCAN": 69.77, "LDA": 68.19, "PBE0": 70.26, "ωB97M-V": 70.66, "Hartree–Fock": 72.09, "MP2": 69.9, "CCSD(T)": 70.45, "ZBL": 96.62, "Kr–C": 103.6, "Molière": 142.5}, {"distance_Å": 1.1, "r²SCAN": 44.9, "LDA": 43.54, "PBE0": 45.39, "ωB97M-V": 45.73, "Hartree–Fock": 47.34, "MP2": 45.0, "CCSD(T)": 45.65, "ZBL": 65.83, "Kr–C": 70.53, "Molière": 97.02}, {"distance_Å": 1.2, "r²SCAN": 28.4, "LDA": 27.23, "PBE0": 28.88, "ωB97M-V": 29.16, "Hartree–Fock": 30.8, "MP2": 28.44, "CCSD(T)": 29.15, "ZBL": 45.65, "Kr–C": 48.7, "Molière": 66.59}, {"distance_Å": 1.3, "r²SCAN": 17.31, "LDA": 16.31, "PBE0": 17.75, "ωB97M-V": 17.99, "Hartree–Fock": 19.52, "MP2": 17.3, "CCSD(T)": 18.02, "ZBL": 32.15, "Kr–C": 34.01, "Molière": 46.03}, {"distance_Å": 1.4, "r²SCAN": 9.897, "LDA": 9.067, "PBE0": 10.3, "ωB97M-V": 10.5, "Hartree–Fock": 11.84, "MP2": 9.882, "CCSD(T)": 10.54, "ZBL": 22.97, "Kr–C": 23.96, "Molière": 32.0}, {"distance_Å": 1.5, "r²SCAN": 5.026, "LDA": 4.343, "PBE0": 5.38, "ωB97M-V": 5.546, "Hartree–Fock": 6.665, "MP2": 5.02, "CCSD(T)": 5.609, "ZBL": 16.63, "Kr–C": 17.01, "Molière": 22.37}, {"distance_Å": 1.6, "r²SCAN": 1.886, "LDA": 1.326, "PBE0": 2.194, "ωB97M-V": 2.329, "Hartree–Fock": 3.235, "MP2": 1.9, "CCSD(T)": 2.41, "ZBL": 12.19, "Kr–C": 12.15, "Molière": 15.7}, {"distance_Å": 1.8, "r²SCAN": -1.283, "LDA": -1.66, "PBE0": -1.052, "ωB97M-V": -0.958, "Hartree–Fock": -0.386, "MP2": -1.218, "CCSD(T)": -0.838, "ZBL": 6.768, "Kr–C": 6.288, "Molière": 7.827}, {"distance_Å": 2.0, "r²SCAN": -2.302, "LDA": -2.566, "PBE0": -2.123, "ωB97M-V": -2.046, "Hartree–Fock": -1.676, "MP2": -2.181, "CCSD(T)": -1.889, "ZBL": 3.905, "Kr–C": 3.303, "Molière": 3.95}], "closest_approach": {"about": "The turning point of a head-on collision with that energy in the centre-of-mass frame, by interpolating each method's energies.", "values": [{"energy_eV": 1, "distance_Å": {"r²SCAN": 1.639, "LDA": 1.615, "PBE0": 1.653, "ωB97M-V": 1.659, "Hartree–Fock": 1.699, "MP2": 1.64, "CCSD(T)": 1.664, "ZBL": 2.548, "Kr–C": 2.38, "Molière": 2.41}, "formulas'_errors_in_%_of_r²SCAN's_distance": {"ZBL": 55.5, "Kr–C": 45.2, "Molière": 47.0}, "of_the_methods_but_Hartree–Fock": {"spread_in_%_of_r²SCAN's_distance": 3.0, "against_ZBL": "all stop the atoms closer together"}}, {"energy_eV": 3, "distance_Å": {"r²SCAN": 1.559, "LDA": 1.539, "PBE0": 1.57, "ωB97M-V": 1.575, "Hartree–Fock": 1.609, "MP2": 1.559, "CCSD(T)": 1.578, "ZBL": 2.1, "Kr–C": 2.03, "Molière": 2.081}, "formulas'_errors_in_%_of_r²SCAN's_distance": {"ZBL": 34.7, "Kr–C": 30.2, "Molière": 33.5}, "of_the_methods_but_Hartree–Fock": {"spread_in_%_of_r²SCAN's_distance": 2.5, "against_ZBL": "all stop the atoms closer together"}}, {"energy_eV": 10, "distance_Å": {"r²SCAN": 1.398, "LDA": 1.384, "PBE0": 1.405, "ωB97M-V": 1.408, "Hartree–Fock": 1.431, "MP2": 1.398, "CCSD(T)": 1.409, "ZBL": 1.666, "Kr–C": 1.659, "Molière": 1.729}, "formulas'_errors_in_%_of_r²SCAN's_distance": {"ZBL": 19.1, "Kr–C": 18.6, "Molière": 23.7}, "of_the_methods_but_Hartree–Fock": {"spread_in_%_of_r²SCAN's_distance": 1.8, "against_ZBL": "all stop the atoms closer together"}}, {"energy_eV": 30, "distance_Å": {"r²SCAN": 1.188, "LDA": 1.18, "PBE0": 1.192, "ωB97M-V": 1.194, "Hartree–Fock": 1.206, "MP2": 1.189, "CCSD(T)": 1.194, "ZBL": 1.32, "Kr–C": 1.336, "Molière": 1.418}, "formulas'_errors_in_%_of_r²SCAN's_distance": {"ZBL": 11.1, "Kr–C": 12.4, "Molière": 19.3}, "of_the_methods_but_Hartree–Fock": {"spread_in_%_of_r²SCAN's_distance": 1.2, "against_ZBL": "all stop the atoms closer together"}}, {"energy_eV": 100, "distance_Å": {"r²SCAN": 0.919, "LDA": 0.915, "PBE0": 0.92, "ωB97M-V": 0.921, "Hartree–Fock": 0.924, "MP2": 0.919, "CCSD(T)": 0.92, "ZBL": 0.991, "Kr–C": 1.009, "Molière": 1.092}, "formulas'_errors_in_%_of_r²SCAN's_distance": {"ZBL": 7.9, "Kr–C": 9.8, "Molière": 18.8}, "of_the_methods_but_Hartree–Fock": {"spread_in_%_of_r²SCAN's_distance": 0.7, "against_ZBL": "all stop the atoms closer together"}}, {"energy_eV": 300, "distance_Å": {"r²SCAN": 0.7, "LDA": 0.699, "PBE0": 0.701, "ωB97M-V": 0.701, "Hartree–Fock": 0.701, "MP2": 0.701, "CCSD(T)": 0.701, "ZBL": 0.733, "Kr–C": 0.748, "Molière": 0.814}, "formulas'_errors_in_%_of_r²SCAN's_distance": {"ZBL": 4.7, "Kr–C": 6.8, "Molière": 16.2}, "of_the_methods_but_Hartree–Fock": {"spread_in_%_of_r²SCAN's_distance": 0.3, "against_ZBL": "all stop the atoms closer together"}}, {"energy_eV": 1000, "distance_Å": {"r²SCAN": 0.4982, "LDA": 0.4971, "PBE0": 0.4981, "ωB97M-V": 0.4984, "Hartree–Fock": 0.4987, "MP2": 0.4985, "CCSD(T)": 0.4984, "ZBL": 0.4993, "Kr–C": 0.51, "Molière": 0.543}, "formulas'_errors_in_%_of_r²SCAN's_distance": {"ZBL": 0.2, "Kr–C": 2.3, "Molière": 8.9}, "of_the_methods_but_Hartree–Fock": {"spread_in_%_of_r²SCAN's_distance": 0.3, "against_ZBL": "all stop the atoms closer together"}}, {"energy_eV": 3000, "distance_Å": {"r²SCAN": 0.3309, "LDA": 0.3305, "PBE0": 0.3309, "ωB97M-V": 0.331, "Hartree–Fock": 0.3311, "MP2": 0.331, "CCSD(T)": 0.331, "ZBL": 0.3317, "Kr–C": 0.3372, "Molière": 0.3431}, "formulas'_errors_in_%_of_r²SCAN's_distance": {"ZBL": 0.2, "Kr–C": 1.9, "Molière": 3.7}, "of_the_methods_but_Hartree–Fock": {"spread_in_%_of_r²SCAN's_distance": 0.2, "against_ZBL": "all stop the atoms closer together"}}]}, "momentum_transfer_cross_section": {"about": "The classical scattering integral of 1 − cos θ over the impact area, at that energy in the centre-of-mass frame, by our own quadrature. A calculated curve counts only where it's positive, so the pair's attraction is left out. The nuclear stopping is the energy that the moving atom loses to one at rest, integrated over the impact area, and so is that area times half its loss in a head-on collision. It's for the elements' mean masses, and leaves out electronic stopping.", "values": [{"energy_eV": 100, "area_Å²": {"r²SCAN": 3.18, "LDA": 3.15, "PBE0": 3.19, "ωB97M-V": 3.2, "Hartree–Fock": 3.23, "MP2": 3.18, "CCSD(T)": 3.19, "ZBL": 3.69, "Kr–C": 3.83, "Molière": 4.42}, "formulas'_errors_in_%_of_r²SCAN's_area": {"ZBL": 16.1, "Kr–C": 20.3, "Molière": 39.2}, "nuclear_stopping": {"Cl on Zn": {"energy_in_the_laboratory_eV": 154, "eV_Å²": {"r²SCAN": 224.0, "ZBL": 260.0}}, "Zn on Cl": {"energy_in_the_laboratory_eV": 284, "eV_Å²": {"r²SCAN": 412.0, "ZBL": 479.0}}}}, {"energy_eV": 300, "area_Å²": {"r²SCAN": 1.87, "LDA": 1.86, "PBE0": 1.87, "ωB97M-V": 1.87, "Hartree–Fock": 1.88, "MP2": 1.87, "CCSD(T)": 1.87, "ZBL": 2.09, "Kr–C": 2.18, "Molière": 2.58}, "formulas'_errors_in_%_of_r²SCAN's_area": {"ZBL": 12.0, "Kr–C": 16.5, "Molière": 38.1}, "nuclear_stopping": {"Cl on Zn": {"energy_in_the_laboratory_eV": 463, "eV_Å²": {"r²SCAN": 394.0, "ZBL": 441.0}}, "Zn on Cl": {"energy_in_the_laboratory_eV": 853, "eV_Å²": {"r²SCAN": 727.0, "ZBL": 814.0}}}}, {"energy_eV": 1000, "area_Å²": {"r²SCAN": 0.985, "LDA": 0.981, "PBE0": 0.985, "ωB97M-V": 0.986, "Hartree–Fock": 0.987, "MP2": 0.986, "CCSD(T)": 0.986, "ZBL": 1.02, "Kr–C": 1.06, "Molière": 1.23}, "formulas'_errors_in_%_of_r²SCAN's_area": {"ZBL": 3.2, "Kr–C": 7.6, "Molière": 25.4}, "nuclear_stopping": {"Cl on Zn": {"energy_in_the_laboratory_eV": 1542, "eV_Å²": {"r²SCAN": 693.0, "ZBL": 715.0}}, "Zn on Cl": {"energy_in_the_laboratory_eV": 2844, "eV_Å²": {"r²SCAN": 1280.0, "ZBL": 1320.0}}}}, {"energy_eV": 3000, "area_Å²": {"r²SCAN": 0.47, "LDA": 0.469, "PBE0": 0.47, "ωB97M-V": 0.471, "Hartree–Fock": 0.471, "MP2": 0.471, "CCSD(T)": 0.471, "ZBL": 0.474, "Kr–C": 0.493, "Molière": 0.535}, "formulas'_errors_in_%_of_r²SCAN's_area": {"ZBL": 0.7, "Kr–C": 4.7, "Molière": 13.8}, "nuclear_stopping": {"Cl on Zn": {"energy_in_the_laboratory_eV": 4627, "eV_Å²": {"r²SCAN": 992.0, "ZBL": 1000.0}}, "Zn on Cl": {"energy_in_the_laboratory_eV": 8533, "eV_Å²": {"r²SCAN": 1830.0, "ZBL": 1840.0}}}}]}, "electronic_states": {"about": "In r²SCAN. The screening is the energy as a share of the bare nuclei's repulsion. The spin is the excess of electrons with one spin over those with the other, or 2S. Where S² is well over S(S + 1), the determinant mixes several spin states, and its spin needn't be the true ground state's. Other methods' spins are given where their lowest configuration's differs. A dipole is positive if the second atom's end is. The next configuration's energy is over the lowest's, and is given only where one that was run lies within 1 eV. It has to differ in its numbers of σ, π, δ or φ electrons, or of doubly filled orbitals.", "values": [{"distance_Å": 0.2, "screening": 0.262, "electrons": "21 σ, 20 π, 6 δ", "spin": 3, "S²": 3.76, "highest_filled_level_eV": -4.61, "dipole_D": 0.43, "starts_tried": 18}, {"distance_Å": 0.25, "screening": 0.204, "electrons": "21 σ, 22 π, 4 δ", "spin": 3, "S²": 3.76, "highest_filled_level_eV": -3.97, "dipole_D": 0.39, "next_configuration_eV": 0.88, "starts_tried": 17}, {"distance_Å": 0.3, "screening": 0.158, "electrons": "20 σ, 23 π, 4 δ", "spin": 1, "S²": 0.76, "highest_filled_level_eV": -3.3, "dipole_D": -4.78, "next_configuration_eV": 0.94, "starts_tried": 14}, {"distance_Å": 0.35, "screening": 0.124, "electrons": "20 σ, 23 π, 4 δ", "spin": 1, "S²": 0.76, "highest_filled_level_eV": -2.98, "dipole_D": -4.91, "spin_in_other_methods": {"Hartree–Fock": 3}, "next_configuration_eV": 0.38, "starts_tried": 15}, {"distance_Å": 0.4, "screening": 0.099, "electrons": "21 σ, 22 π, 4 δ", "spin": 3, "S²": 3.75, "highest_filled_level_eV": -3.34, "dipole_D": -2.21, "next_configuration_eV": 0.73, "starts_tried": 16}, {"distance_Å": 0.45, "screening": 0.0812, "electrons": "21 σ, 22 π, 4 δ", "spin": 3, "S²": 3.75, "highest_filled_level_eV": -3.58, "dipole_D": -3.58, "spin_in_other_methods": {"LDA": 1, "ωB97M-V": 1}, "next_configuration_eV": 0.35, "starts_tried": 17}, {"distance_Å": 0.5, "screening": 0.0674, "electrons": "22 σ, 21 π, 4 δ", "spin": 1, "S²": 0.76, "highest_filled_level_eV": -2.44, "dipole_D": -2.85, "starts_tried": 9}, {"distance_Å": 0.6, "screening": 0.0443, "electrons": "22 σ, 21 π, 4 δ", "spin": 1, "S²": 0.75, "highest_filled_level_eV": -1.65, "dipole_D": -4.03, "next_configuration_eV": 0.3, "starts_tried": 9}, {"distance_Å": 0.7, "screening": 0.0287, "electrons": "23 σ, 20 π, 4 δ", "spin": 1, "S²": 0.75, "highest_filled_level_eV": -2.45, "dipole_D": -0.01, "starts_tried": 6}, {"distance_Å": 0.8, "screening": 0.0192, "electrons": "23 σ, 20 π, 4 δ", "spin": 1, "S²": 0.75, "highest_filled_level_eV": -3.13, "dipole_D": -0.49, "starts_tried": 6}, {"distance_Å": 0.9, "screening": 0.0134, "electrons": "23 σ, 20 π, 4 δ", "spin": 1, "S²": 0.75, "highest_filled_level_eV": -3.56, "dipole_D": -0.49, "starts_tried": 6}, {"distance_Å": 1.0, "screening": 0.0095, "electrons": "23 σ, 20 π, 4 δ", "spin": 1, "S²": 0.75, "highest_filled_level_eV": -3.88, "dipole_D": -0.44, "starts_tried": 6}, {"distance_Å": 1.1, "screening": 0.00673, "electrons": "23 σ, 20 π, 4 δ", "spin": 1, "S²": 0.75, "highest_filled_level_eV": -4.15, "dipole_D": -0.39, "starts_tried": 6}, {"distance_Å": 1.2, "screening": 0.00464, "electrons": "23 σ, 20 π, 4 δ", "spin": 1, "S²": 0.75, "highest_filled_level_eV": -4.4, "dipole_D": -0.34, "starts_tried": 6}, {"distance_Å": 1.3, "screening": 0.00306, "electrons": "23 σ, 20 π, 4 δ", "spin": 1, "S²": 0.75, "highest_filled_level_eV": -4.62, "dipole_D": -0.25, "starts_tried": 5}, {"distance_Å": 1.4, "screening": 0.00189, "electrons": "23 σ, 20 π, 4 δ", "spin": 1, "S²": 0.75, "highest_filled_level_eV": -4.81, "dipole_D": -0.11, "starts_tried": 5}, {"distance_Å": 1.5, "screening": 0.00103, "electrons": "23 σ, 20 π, 4 δ", "spin": 1, "S²": 0.75, "highest_filled_level_eV": -4.98, "dipole_D": 0.09, "starts_tried": 5}, {"distance_Å": 1.6, "screening": 0.000411, "electrons": "23 σ, 20 π, 4 δ", "spin": 1, "S²": 0.75, "highest_filled_level_eV": -5.15, "dipole_D": 0.35, "starts_tried": 5}, {"distance_Å": 1.8, "screening": -0.000315, "electrons": "23 σ, 20 π, 4 δ", "spin": 1, "S²": 0.75, "highest_filled_level_eV": -5.51, "dipole_D": 1.05, "starts_tried": 5}, {"distance_Å": 2.0, "screening": -0.000627, "electrons": "23 σ, 20 π, 4 δ", "spin": 1, "S²": 0.75, "highest_filled_level_eV": -5.88, "dipole_D": 1.92, "starts_tried": 6}]}, "convergence_with_the_basis": [{"distance_Å": 0.35, "r²SCAN_eV": {"double_zeta": 2622.0, "triple_zeta": 2591.3, "quadruple_zeta": 2589.0}, "triple_over_quadruple_in_%": 0.1}, {"distance_Å": 0.7, "r²SCAN_eV": {"double_zeta": 304.4, "triple_zeta": 300.7, "quadruple_zeta": 300.5}, "triple_over_quadruple_in_%": 0.1}, {"distance_Å": 1.2, "r²SCAN_eV": {"double_zeta": 29.07, "triple_zeta": 28.4, "quadruple_zeta": 28.33}, "triple_over_quadruple_in_%": 0.3}, {"distance_Å": 1.6, "r²SCAN_eV": {"double_zeta": 2.061, "triple_zeta": 1.886, "quadruple_zeta": 1.87}, "triple_over_quadruple_in_%": 0.8}], "against_VASP": {"about": "How close VASP's PAW files can come. These are other runs than those above: r²SCAN without spin and with Fermi smearing of 0.3 eV, for the pair and its atoms, so that both codes treat spin and occupations alike. The values are free energies. VASP had its PBE-made files, a cubic box of 11 Å and the stated cutoff. Its error is against PySCF with all electrons, and includes those of its frozen cores, its overlapping spheres, its cutoff and its box, and that of PySCF's basis. The box's reached 3.5% in tests with Cs, at 3 eV. VASP's error is given as a percentage only where the all-electron repulsion is over 3 eV. A null is a run that didn't converge or finish, as VASP's may not where its spheres overlap far.", "values": [{"distance_Å": 0.8, "all_electrons_eV": 176.5, "VASP_eV": {"Cl and Zn at 400 eV": 168.4, "Cl_h and Zn_sv_GW at 900 eV": 141.6}, "error_in_%": {"Cl and Zn at 400 eV": -4.6, "Cl_h and Zn_sv_GW at 900 eV": -19.8}}, {"distance_Å": 0.9, "all_electrons_eV": 109.3, "VASP_eV": {"Cl and Zn at 400 eV": 111.0, "Cl_h and Zn_sv_GW at 900 eV": 92.28}, "error_in_%": {"Cl and Zn at 400 eV": 1.6, "Cl_h and Zn_sv_GW at 900 eV": -15.5}}, {"distance_Å": 1.0, "all_electrons_eV": 69.94, "VASP_eV": {"Cl and Zn at 400 eV": 74.11, "Cl_h and Zn_sv_GW at 900 eV": 63.1}, "error_in_%": {"Cl and Zn at 400 eV": 6.0, "Cl_h and Zn_sv_GW at 900 eV": -9.8}}, {"distance_Å": 1.1, "all_electrons_eV": 45.12, "VASP_eV": {"Cl and Zn at 400 eV": 48.76, "Cl_h and Zn_sv_GW at 900 eV": 43.14}, "error_in_%": {"Cl and Zn at 400 eV": 8.1, "Cl_h and Zn_sv_GW at 900 eV": -4.4}}, {"distance_Å": 1.2, "all_electrons_eV": 28.66, "VASP_eV": {"Cl and Zn at 400 eV": 31.1, "Cl_h and Zn_sv_GW at 900 eV": 28.36}, "error_in_%": {"Cl and Zn at 400 eV": 8.5, "Cl_h and Zn_sv_GW at 900 eV": -1.0}}, {"distance_Å": 1.3, "all_electrons_eV": 17.59, "VASP_eV": {"Cl and Zn at 400 eV": 19.03, "Cl_h and Zn_sv_GW at 900 eV": 17.6}, "error_in_%": {"Cl and Zn at 400 eV": 8.1, "Cl_h and Zn_sv_GW at 900 eV": 0.0}}, {"distance_Å": 1.4, "all_electrons_eV": 10.2, "VASP_eV": {"Cl and Zn at 400 eV": 10.96, "Cl_h and Zn_sv_GW at 900 eV": 10.18}, "error_in_%": {"Cl and Zn at 400 eV": 7.5, "Cl_h and Zn_sv_GW at 900 eV": -0.2}}, {"distance_Å": 1.5, "all_electrons_eV": 5.337, "VASP_eV": {"Cl and Zn at 400 eV": 5.698, "Cl_h and Zn_sv_GW at 900 eV": 5.298}, "error_in_%": {"Cl and Zn at 400 eV": 6.8, "Cl_h and Zn_sv_GW at 900 eV": -0.7}}, {"distance_Å": 1.6, "all_electrons_eV": 2.196, "VASP_eV": {"Cl and Zn at 400 eV": 2.343, "Cl_h and Zn_sv_GW at 900 eV": 2.166}}, {"distance_Å": 1.8, "all_electrons_eV": -0.987, "VASP_eV": {"Cl and Zn at 400 eV": -0.969, "Cl_h and Zn_sv_GW at 900 eV": -1.002}}, {"distance_Å": 2.0, "all_electrons_eV": -2.03, "VASP_eV": {"Cl and Zn at 400 eV": -2.034, "Cl_h and Zn_sv_GW at 900 eV": -2.04}}]}, "run_times": ["a free atom's levels in PySCF, in r²SCAN and then Hartree–Fock, to choose its frozen core, 2 runs (1 atoms): 2 to 3 s each on 16 vCPUs (AMD EPYC).", "all-electron runs of a free atom in PySCF: a search of its configurations in r²SCAN, and then LDA, PBE0, ωB97M-V, Hartree–Fock, MP2 and CCSD(T), 2 runs (1 atoms): 9 to 18 s each on 16 vCPUs (AMD EPYC, Intel Xeon).", "all-electron runs of the pair at each distance in PySCF: a search of its configurations in r²SCAN, and then LDA, PBE0, ωB97M-V, Hartree–Fock, MP2 and CCSD(T) (2 atoms): 1,224 s on 32 vCPUs (AMD EPYC).", "a search of the pair's configurations, in all-electron Hartree–Fock in PySCF (2 atoms): 122 s on 16 vCPUs (AMD EPYC).", "all-electron r²SCAN single points without spin in PySCF, of the pair and its atoms (2 atoms): 47 s on 16 vCPUs (AMD EPYC)."]}